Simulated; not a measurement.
{"formula": "Cu3GeSe4", "space_group": "I-42m", "property": "relaxed structure and formation energy", "method": {"name": "r²SCAN", "program": "dft", "known_error": "On compounds other than oxides and halides in our tests, it missed measured formation enthalpies by 0.06 eV per atom and volumes by 1.6% on average. Its competing phases and elements may have used one too. Put on one zero, their energies agreed within 0.13 meV per atom in nine of ten, but about one magnetic run in fifty ended in another state."}, "notes": ["A learned potential took the relaxation's first steps, and DFT finished it. No distortion of lower symmetry was looked for, except any that an order of spins or orbitals brings, so the crystal may be unstable against one.", "The hull is built from a list of measured and predicted phases of these elements, in the same method. Most of those were relaxed by a learned potential and then loosely by DFT, which in a few left the potential's cell as it was.", "In our tests the cohesive energies of 22 transition metals missed by 0.4 eV per atom on average, and a compound carries its elements' errors in proportion.", "The states at the Fermi level are averaged over about 0.1 eV.", "A label such as Cu1 counts that element's sites, in the structure's order.", "The formation energy is relative to fcc Cu, diamond Ge and trigonal Se."], "values": {"formation_energy_eV_per_atom": -0.312, "energy_above_hull_meV_per_atom": 0, "cohesive_energy_eV_per_atom": 3.52, "band_gap_eV": 0.0, "states_at_fermi_level_per_eV_per_atom": 0.52, "unenhanced_sommerfeld_coefficient_mJ_per_K2_per_mol_of_atoms": 1.23, "density_g_per_cm3": 5.7, "volume_Å3_per_atom": 21.07, "magnetic_order": "none", "dimensions_of_bonding": 3, "is_polar": false, "nearest_neighbours_Å": {"Cu–Se": 2.38, "Ge–Se": 2.41}, "neighbours": {"Cu1": "4 Se at 2.39 Å [CuSe₄ tetrahedron]", "Cu2": "4 Se at 2.38 Å [CuSe₄ tetrahedron]", "Ge": "4 Se at 2.41 Å [GeSe₄ tetrahedron]", "Se": "3 Cu (2 at 2.38 and 1 at 2.39 Å) and 1 Ge at 2.41 Å"}, "shortest_distances_of_other_pairs_Å": {"Cu–Cu": 3.9, "Cu–Ge": 3.9}, "lowest_mixture_of_other_formulas": [{"formula": "Cu5Ge2Se7", "space_group": "C2", "share_of_atoms": 0.875, "formation_energy_eV_per_atom": -0.311, "structure_is_by_analogy": true}, {"formula": "CuSe", "space_group": "P-3m1", "share_of_atoms": 0.125, "formation_energy_eV_per_atom": -0.203, "structure_is_from": "our own calculations"}], "energy_above_that_mixture_meV_per_atom": -15}, "structure": {"cell": {"a": 5.511, "c": 11.101}, "sites": [["Cu", "2a", 0, 0, 0], ["Cu", "4d", 0, 0.5, 0.25], ["Ge", "2b", 0, 0, 0.5], ["Se", "8i", 0.2484, 0.2484, 0.1269]], "relaxed_in": "r²SCAN", "before_relaxation": {"source": "a calculated one from the Open Quantum Materials Database", "space_group": "I-42m", "cell": {"a": 5.579, "c": 11.219}, "sites": [["Cu", "2a", 0, 0, 0], ["Cu", "4d", 0, 0.5, 0.25], ["Ge", "2b", 0, 0, 0.5], ["Se", "8i", 0.2473, 0.2473, 0.1274]]}}, "notes_on_the_results": {"notes": ["Through its 4 Se, each Cu shares corners with 8 Cu (Cu–Se–Cu 110°) and 4 Ge. Through its 4 Se, Ge shares corners with 12 Cu.", "Learned potentials relaxed some other structures of this formula and put them higher, and DFT didn't calculate them. The nearest is in space group C2/m, and is estimated to lie about 85 meV per atom higher.", "The relaxed crystal is itself among the listed phases, one from OQMD.", "No lower state came from starting with parallel or opposed spins."]}, "run_times": {"relaxation_and_ground_state": ["The learned potential PET-MAD, first guess at the structure, which DFT may not use (8 atoms): 10 s on 4 vCPUs (Intel Xeon).", "r²SCAN single point, 9 runs (8 atoms): from 12 s (200 k-points, light settings) to 36 s (200 k-points, spin-polarised, light settings) on 4 vCPUs (AMD EPYC), summing to 3.4 min.", "r²SCAN single point, 3 runs (16 atoms, spin-polarised, light settings): from 14 s (100 k-points) to 28 s (128 k-points) on 16 vCPUs (AMD EPYC), summing to 58 s.", "r²SCAN relaxation (8 atoms, 245 k-points, 5 steps): 27 s on 4 vCPUs (AMD EPYC).", "r²SCAN single point with band energies (8 atoms, 245 k-points, bands at 114 k-points): 33 s on 4 vCPUs (AMD EPYC).", "Together these used 34 vCPU-minutes."]}}